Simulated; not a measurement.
{"formula": "PdInIrO6", "space_group": "P-31c", "property": "relaxed structure and formation energy", "method": {"name": "r²SCAN", "program": "Our DFT code, and our DFT code for spin–orbit coupling, in r²SCAN's locally collinear form", "known_error": "On oxides and halides in our tests, it missed measured formation enthalpies by 0.07 eV per atom and volumes by 1% on average. Its competing phases and elements may have used any of our builds. Put on one zero, their energies agreed within 0.13 meV per atom in nine of ten, but about one magnetic run in fifty ended in another state."}, "notes": ["A learned potential took the relaxation's first steps, and DFT finished it. No distortion of lower symmetry was looked for, except any that an order of spins or orbitals brings, so the crystal may be unstable against one.", "The hull is built from a list of measured and predicted phases of these elements, in the same method. Most of those were relaxed by a learned potential and then loosely by DFT, which in a few left the potential's cell as it was.", "In our tests the cohesive energies of 22 transition metals missed by 0.4 eV per atom on average, and a compound carries its elements' errors in proportion.", "Our list of phases has no other structure of this formula, so none was compared.", "Without a U, r²SCAN can turn an insulating oxide or halide with moments into a metal.", "The magnetic orders were compared without spin–orbit coupling, which is strong on Ir, and can change which is lowest.", "r²SCAN can give a metal moments that are too large, or that the real one lacks, and can choose the wrong order."], "caution": "Some of these results are doubtful; see the notes after them.", "structure": {"cell": {"a": 5.157, "c": 9.037}, "sites": [["Pd", "2c", "1/3", "2/3", 0.25], ["In", "2b", 0, 0, 0], ["Ir", "2d", "2/3", "1/3", 0.25], ["O", "12i", 0.0063, 0.3576, 0.6327]], "relaxed_in": "r²SCAN", "before_relaxation": {"source": "a calculated one from the Alexandria database", "space_group": "P-31c", "cell": {"a": 5.238, "c": 9.161}, "sites": [["Pd", "2c", "1/3", "2/3", 0.25], ["In", "2b", 0, 0, 0], ["Ir", "2d", "2/3", "1/3", 0.25], ["O", "12i", 0.0079, 0.3602, 0.6324]]}}, "values": {"formation_energy_eV_per_atom": -0.935, "energy_above_hull_meV_per_atom": 106, "cohesive_energy_eV_per_atom": 4.34, "band_gap_eV": 0.0, "states_at_fermi_level_per_eV_per_atom": 0.26, "unenhanced_sommerfeld_coefficient_mJ_per_K2_per_mol_of_atoms": 0.6, "density_g_per_cm3": 8.13, "volume_Å3_per_atom": 11.56, "magnetic_order": "antiferromagnetic", "kind_of_order_is_decided_in_this_method": false, "net_moment_μB_per_formula_unit": 0.0, "formation_energy_with_spin_orbit_eV_per_atom": -0.953, "band_gap_with_spin_orbit_eV": 0.0, "states_at_fermi_level_with_spin_orbit_per_eV_per_atom": null, "dimensions_of_bonding": 3, "is_polar": false, "nearest_neighbours_Å": {"Ir–O": 1.95, "Pd–O": 2.0, "In–O": 2.19}, "neighbours": {"Pd": "6 O at 2.00 Å [PdO₆ octahedron, angles 81 to 94°]", "In": "6 O at 2.19 Å [InO₆ octahedron]", "Ir": "6 O at 1.95 Å [IrO₆ octahedron, angles 83 to 93°]", "O": "1 Ir at 1.95 Å, 1 Pd at 2.00 Å and 1 In at 2.19 Å"}, "shortest_distances_of_other_pairs_Å": {"Pd–Ir": 2.98, "Pd–In": 3.74, "In–Ir": 3.74}, "lowest_mixture_of_other_formulas": [{"formula": "Pd2In2O7", "space_group": "Fd-3m", "share_of_atoms": 0.611, "formation_energy_eV_per_atom": -1.183, "structure_is_from": "Alexandria"}, {"formula": "IrO2", "space_group": "P4_2/mnm", "share_of_atoms": 0.333, "formation_energy_eV_per_atom": -0.949, "structure_is_from": "the Materials Project"}, {"formula": "O2", "space_group": "C2/m", "share_of_atoms": 0.056, "formation_energy_eV_per_atom": -0.028, "structure_is_from": "the Materials Project"}], "energy_above_that_mixture_meV_per_atom": 106}, "notes_on_the_results": {"notes": ["The values with spin–orbit coupling rest on a further run, with no atom moved and the spins started along c. All the others leave it out. In our tests on six compounds, our DFT code and VASP differed by 0.01 eV per atom on average in the coupling's effect on the formation energy. The states vary steeply with energy near the Fermi level, so their average can be far from the density at that level itself.", "The states at the Fermi level are averaged over about 0.1 eV. Its bands overlap so little that this average may be what gives it most of them, so they and the Sommerfeld coefficient are only rough.", "Through its 6 O, Pd shares edges with 3 Ir, and corners with 6 In. Through its 6 O, In shares corners with 6 Pd and 6 Ir. Through its 6 O, Ir shares edges with 3 Pd, and corners with 6 In.", "The formation energy is relative to fcc Pd (ferromagnetic in r²SCAN, unlike the real metal; the moments lower that metal by about 10 meV per Pd atom), tetragonal In, fcc Ir and O₂ molecules.", "The magnetic order is undecided, since the lowest states are too close to rank with confidence.", "The Ir ions lie on a symmetry axis and, by a rough count from the net moment, may have their d level partly filled. Uniform strains that split it led to no clearly lower state, but no run started from a Jahn–Teller distortion that alternates from ion to ion. So r²SCAN could have missed a gap that needs such a distortion, or an order of the orbitals or charges.", "Any gap is under 0.05 eV, as the valence and conduction bands touch or nearly do.", "With spin–orbit coupling any gap is at most 0.04 eV.", "With spin–orbit coupling, Ir's spin density can point many ways within each atom, and r²SCAN has no unique form for that. The run with it takes the locally collinear form, which follows the spin's direction at each point. The gap and Ir's spin can depend strongly on that choice, and on the code. The projected form, which is our DFT code's default and takes only the spin along one axis, tends to give narrower gaps, and the multicollinear form wider ones. None is known to be the most accurate. We haven't tested this form's energies or densities of states against another code."]}, "run_times": {"relaxation_and_ground_state": ["The learned potential PET-MAD, first guess at the structure, which DFT may not use (18 atoms): 12 s on 4 vCPUs (AMD EPYC).", "Our DFT code, r²SCAN single point, 4 runs (18 atoms): from 10 s (48 k-points, spin-polarised) to 22 s (144 k-points, spin-polarised, light settings) on 4 vCPUs (AMD EPYC), summing to 56 s.", "Our DFT code, r²SCAN single point, 19 runs (spin-polarised): from 8 s (18 atoms, 192 k-points, light settings) to 51 s (36 atoms, 96 k-points, light settings) on 16 vCPUs (AMD EPYC), summing to 5.5 min.", "Our DFT code, r²SCAN relaxation (18 atoms, 245 k-points, spin-polarised, 6 steps): 17 s on 16 vCPUs (AMD EPYC).", "Our DFT code, r²SCAN single point with band energies, 3 runs (18 atoms, 600 k-points, spin-polarised): from 26 s (bands at 6 k-points) to 70 s (bands at 473 k-points) on 16 vCPUs (AMD EPYC), summing to 2.3 min.", "Our DFT code, r²SCAN single point with band energies (18 atoms, 144 k-points, bands at 7 k-points, with the density of states on a finer mesh, spin-polarised): 4.7 min on 4 vCPUs (Intel Xeon).", "Our DFT code, r²SCAN+SOC single point with band energies (18 atoms, 144 k-points, bands at 7 k-points, with a search for the band edges over many further k-points, with the density of states on a finer mesh): 52 min on 4 vCPUs (Intel Xeon).", "Together these used 6.0 vCPU-hours."]}}